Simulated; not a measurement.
{"material": "amorphous SiO₂/largely crystalline HfO₂ with an oxide layer of 75% Ba and 25% Ti", "family": "dipole layers between amorphous silica and largely crystalline hafnia", "design": {"dopant": "Ba", "codopant": "Ti", "share": 25}, "added_cations_1e14_per_cm2": {"Ba": 5.44, "Ti": 1.81}, "method": "Learned potentials made this structure. NEP89 quenched the two films, and PET-MAD relaxed them, and then, with every mass set to 25 u, melted the middle of the stack at 5000 K, held it at 3200 K for 4.5 ps, cooled it to 1400 K in 9 ps and then to 100 K, and relaxed it. r²SCAN at 500 eV (PAW, Γ point, dipole correction) then relaxed it for up to 12 steps, towards 0.12 eV/Å. Atoms tagged 0 stayed where the potentials put them, and those tagged 2 moved as one body. The undoped stacks' and crystalline oxides' values were calculated beforehand in the DFT code, with the same PAW files. A threshold shift is the vacuum step of a blank, which is the same stack with a layer of HfO₂, less this stack's.", "check_against_measurements": "This method missed its check: for six elements, differences between mean shifts were 0.32 V off, where 0.25 was allowed and predicting no change gives 0.44. That supports a large change's direction, and not its size. The other quantities are unchecked. No measured shift was compared for Ba. Measured with Ti alone, in other stacks: about +0.25 V for 1 nm of its oxide (Maeng et al., Applied Physics Letters 96, 082905, 2010).", "limits": "There is no silicon channel, gate metal or fixed charge, and the layer was put at the interface by hand. The potentials have no explicit long-range electrostatics. PET-MAD's energies favour large dipoles more than r²SCAN's do, so it probably exaggerates differences between layers. The slab's free faces can set its gap. The melt's height is fixed by an assumed volume for each oxide, which the added thickness mostly repeats.", "note": "This is one small glass. Its step scatters from glass to glass by 0.6 to 1.2 V, depending on the layer, so only the mean of many is a prediction. A state's shares are as the DFT code divides it among the atoms, and another division would give other shares.", "zero_of_the_shifts": "The blank only adds HfO₂ to HfO₂, which should shift nothing, yet its vacuum step lies 0.26 ± 0.05 V from that of the stack with no layer, for an unknown cause. So the zero of these shifts is unsure by about that much, and those from the blank were mostly more negative than the measured ones.", "threshold_shift_of_all_cells_V": {"mean": -1.033, "standard_error": 0.081, "cells": 127, "mean_from_the_stack_with_no_layer": -0.768}, "r2SCAN": {"vacuum_step_hafnia_less_silica_eV": -0.869, "slab_gap_eV": 3.819, "highest_filled_state_shares": {"O": 0.92, "Si": 0.02, "Hf": 0.0, "Ba": 0.05, "Ti": 0.0}, "lowest_empty_state_shares": {"O": 0.3, "Si": 0.0, "Hf": 0.07, "Ba": 0.03, "Ti": 0.61}, "threshold_shift_V": -0.985, "largest_force_left_eV_per_angstrom": 0.118, "dopants": {"Ba": {"effective_coordination_number": 5.41, "oxygen_bond_angstrom": 2.693, "share_of_its_oxygens_on_Si": 0.46, "share_of_its_oxygens_on_Hf": 0.46}, "Ti": {"effective_coordination_number": 4.03, "oxygen_bond_angstrom": 1.831, "share_of_its_oxygens_on_Si": 0.0, "share_of_its_oxygens_on_Hf": 0.78}}, "Si_O_Si_bridges": 46, "oxygens_on_one_Si": 5, "O_O_bonds": 0}, "structure_from_the_learned_potentials": {"cell_angstrom": [10.5, 10.5, 29.0], "elements": "O O O O O O O O O O Si O O Si O Si O Si Si Si O O Si O Si Si O O O O O O O O O Si Si Si Si O O O O Si Si Si Si O O O O O O Si O Si Si Si O Si Si O O O Si O O O O O O O Hf O O Hf O O O Hf Hf O Hf O Hf Hf Hf Hf O Hf O O Hf O O O Hf Hf Hf O O O O O O O O O O O O Hf Hf O Hf Hf O O O Hf O O Hf O O O O O Hf O O O O O O Hf O O Hf O O O O Hf O Ba Ti Ba O O Ba O O Ti O O Ba O Ba O O Ba", "tags": "000000101001100110010111001110000001011111110011010100101011101010111111111211222211112211212122112222211112221211221211111121212122122122112222111111111111111111", "positions_angstrom": [[5.554, 1.892, 6.005], [6.562, 4.452, 5.497], [10.26, 9.547, 7.443], [0.335, 1.472, 8.561], [4.855, 10.169, 7.37], [3.696, 0.195, 5.029], [8.56, 2.569, 11.983], [0.95, 10.071, 5.116], [10.388, 7.045, 9.913], [6.982, 8.707, 7.471], [5.445, 3.518, 6.3], [1.436, 6.553, 14.706], [5.623, 0.826, 13.91], [2.313, 3.588, 5.933], [0.058, 5.784, 7.708], [3.642, 7.06, 9.438], [2.148, 5.428, 12.276], [0.138, 5.9, 6.094], [1.889, 1.726, 8.165], [4.335, 7.753, 12.249], [4.656, 7.613, 8.275], [2.171, 7.063, 8.74], [1.551, 6.78, 13.075], [8.013, 3.895, 9.546], [2.177, 0.62, 5.489], [10.296, 10.442, 8.771], [6.476, 4.055, 11.676], [1.358, 8.078, 11.966], [6.832, 1.775, 10.052], [8.821, 9.131, 5.412], [3.919, 3.954, 5.842], [5.776, 3.847, 7.889], [0.394, 7.495, 5.744], [2.238, 0.575, 7.098], [6.264, 9.827, 5.229], [5.536, 0.134, 12.455], [7.304, 8.705, 5.857], [3.071, 1.678, 11.15], [0.869, 6.109, 9.043], [10.315, 6.372, 12.884], [8.752, 0.05, 9.488], [6.328, 5.805, 9.775], [3.834, 8.044, 10.717], [2.601, 4.738, 10.894], [7.601, 5.665, 5.94], [6.919, 4.729, 8.693], [7.244, 0.21, 10.152], [4.514, 0.944, 11.482], [7.612, 5.646, 7.562], [3.748, 5.56, 10.056], [9.173, 5.46, 5.493], [0.58, 9.654, 9.98], [2.057, 3.175, 7.481], [10.387, 9.056, 5.9], [9.335, 8.553, 11.681], [5.102, 0.3, 5.886], [6.504, 5.687, 11.386], [5.566, 8.991, 8.235], [1.315, 4.779, 9.866], [0.222, 8.304, 10.849], [7.547, 3.022, 10.859], [7.103, 7.134, 5.402], [5.358, 6.472, 12.205], [1.957, 2.213, 5.067], [8.957, 7.242, 12.661], [1.336, 4.87, 5.583], [6.111, 9.672, 9.604], [8.415, 7.783, 14.044], [3.239, 3.309, 11.234], [7.918, 6.279, 11.861], [2.727, 1.474, 9.538], [7.065, 10.481, 11.791], [4.76, 2.964, 18.227], [9.585, 0.65, 15.058], [8.498, 6.986, 20.306], [1.346, 7.254, 22.438], [8.318, 4.451, 20.046], [1.392, 4.452, 20.06], [8.345, 5.889, 23.914], [10.096, 4.59, 23.543], [4.848, 2.005, 22.442], [4.848, 5.886, 23.911], [10.14, 5.558, 19.84], [8.374, 1.783, 20.222], [1.4, 3.04, 18.502], [8.406, 8.236, 18.686], [6.594, 9.838, 23.54], [6.598, 4.593, 23.541], [3.008, 6.945, 18.302], [6.581, 0.409, 19.765], [6.594, 8.366, 22.149], [1.364, 6.987, 20.334], [1.345, 2.004, 22.443], [3.042, 9.444, 18.224], [1.344, 8.694, 23.964], [8.344, 0.636, 23.918], [4.788, 8.235, 18.595], [10.067, 0.332, 19.842], [10.094, 9.84, 23.542], [3.097, 3.115, 22.157], [10.096, 3.116, 22.155], [8.343, 8.695, 23.961], [4.849, 3.446, 23.968], [6.573, 7.056, 18.723], [10.256, 6.893, 18.318], [4.861, 9.728, 20.009], [4.706, 6.979, 20.3], [4.842, 0.636, 23.913], [10.096, 8.365, 22.151], [3.096, 8.367, 22.151], [6.555, 5.468, 15.28], [8.345, 7.254, 22.436], [3.108, 5.571, 19.798], [10.136, 9.392, 18.301], [4.845, 7.254, 22.437], [3.097, 4.59, 23.544], [1.301, 1.757, 20.152], [1.346, 5.885, 23.912], [4.876, 4.428, 19.792], [6.575, 5.508, 19.925], [8.329, 9.755, 20.096], [8.097, 7.435, 16.764], [1.357, 8.265, 18.763], [4.716, 2.985, 16.241], [8.346, 3.447, 23.968], [6.655, 9.514, 18.18], [10.093, 5.837, 21.956], [5.1, 9.09, 12.761], [8.346, 2.003, 22.443], [4.812, 1.729, 20.222], [1.345, 3.443, 23.971], [3.088, 0.588, 21.957], [10.134, 4.147, 18.286], [3.096, 5.839, 21.957], [10.091, 0.587, 21.958], [3.136, 0.373, 19.806], [4.845, 8.694, 23.964], [6.593, 0.588, 21.957], [8.291, 3.099, 18.505], [5.202, 7.484, 16.651], [1.343, 0.635, 23.916], [6.597, 5.838, 21.954], [6.598, 3.116, 22.154], [3.094, 9.841, 23.542], [3.224, 7.415, 13.351], [6.831, 3.128, 14.387], [6.642, 6.304, 16.805], [10.088, 0.655, 12.459], [6.782, 4.59, 17.96], [1.355, 9.73, 20.152], [7.23, 9.476, 15.31], [3.121, 1.679, 18.215], [9.916, 1.563, 18.162], [9.975, 1.844, 16.293], [2.03, 1.219, 12.269], [6.587, 1.882, 18.297], [9.776, 5.847, 15.614], [1.137, 2.605, 16.329], [3.212, 1.253, 15.227], [3.0, 4.252, 18.11], [8.633, 3.052, 16.329], [3.577, 5.718, 15.614]]}, "structure_after_r2SCAN": {"cell_angstrom": [10.5, 10.5, 29.0], "elements": "O O O O O O O O O O Si O O Si O Si O Si Si Si O O Si O Si Si O O O O O O O O O Si Si Si Si O O O O Si Si Si Si O O O O O O Si O Si Si Si O Si Si O O O Si O O O O O O O Hf O O Hf O O O Hf Hf O Hf O Hf Hf Hf Hf O Hf O O Hf O O O Hf Hf Hf O O O O O O O O O O O O Hf Hf O Hf Hf O O O Hf O O Hf O O O O O Hf O O O O O O Hf O O Hf O O O O Hf O Ba Ti Ba O O Ba O O Ti O O Ba O Ba O O Ba", "tags": "000000101001100110010111001110000001011111110011010100101011101010111111111211222211112211212122112222211112221211221211111121212122122122112222111111111111111111", "positions_angstrom": [[5.554, 1.892, 6.005], [6.562, 4.452, 5.497], [10.26, 9.547, 7.443], [0.335, 1.472, 8.561], [4.855, 10.169, 7.37], [3.696, 0.195, 5.029], [8.59, 2.586, 11.925], [0.95, 10.071, 5.116], [10.426, 7.042, 9.886], [6.982, 8.707, 7.471], [5.445, 3.518, 6.3], [1.413, 6.657, 14.628], [5.561, 0.829, 13.833], [2.313, 3.588, 5.933], [0.058, 5.784, 7.708], [3.648, 7.036, 9.414], [2.181, 5.443, 12.25], [0.138, 5.9, 6.094], [1.889, 1.726, 8.165], [4.367, 7.744, 12.198], [4.656, 7.613, 8.275], [2.187, 7.028, 8.704], [1.558, 6.821, 13.004], [8.036, 3.9, 9.512], [2.177, 0.62, 5.489], [10.296, 10.442, 8.771], [6.474, 4.038, 11.612], [1.374, 8.133, 11.928], [6.849, 1.777, 10.003], [8.821, 9.131, 5.412], [3.919, 3.954, 5.842], [5.776, 3.847, 7.889], [0.394, 7.495, 5.744], [2.238, 0.575, 7.098], [6.264, 9.827, 5.229], [5.529, 0.131, 12.386], [7.304, 8.705, 5.857], [3.102, 1.679, 11.131], [0.889, 6.086, 9.03], [10.351, 6.377, 12.747], [8.765, 0.053, 9.483], [6.322, 5.811, 9.75], [3.837, 8.026, 10.681], [2.624, 4.731, 10.876], [7.601, 5.665, 5.94], [6.919, 4.729, 8.693], [7.255, 0.214, 10.135], [4.54, 0.917, 11.371], [7.612, 5.646, 7.562], [3.766, 5.536, 10.023], [9.173, 5.46, 5.493], [0.615, 9.662, 9.947], [2.057, 3.175, 7.481], [10.387, 9.056, 5.9], [9.331, 8.555, 11.583], [5.102, 0.3, 5.886], [6.52, 5.674, 11.353], [5.566, 8.991, 8.235], [1.329, 4.758, 9.858], [0.242, 8.312, 10.803], [7.566, 3.02, 10.811], [7.103, 7.134, 5.402], [5.379, 6.458, 12.172], [1.957, 2.213, 5.067], [8.98, 7.232, 12.552], [1.336, 4.87, 5.583], [6.129, 9.665, 9.599], [8.454, 7.777, 13.926], [3.271, 3.308, 11.231], [7.954, 6.237, 11.78], [2.715, 1.485, 9.535], [7.082, 10.511, 11.772], [4.741, 3.071, 17.977], [9.555, 0.692, 14.859], [8.48, 7.09, 19.992], [1.328, 7.367, 22.123], [8.293, 4.561, 19.748], [1.37, 4.558, 19.765], [8.327, 6.001, 23.598], [10.078, 4.702, 23.227], [4.83, 2.118, 22.126], [4.83, 5.998, 23.595], [10.12, 5.664, 19.537], [8.357, 1.884, 19.92], [1.38, 3.15, 18.222], [8.386, 8.336, 18.386], [6.576, 9.95, 23.225], [6.58, 4.705, 23.226], [2.999, 7.05, 17.983], [6.568, 0.503, 19.451], [6.576, 8.478, 21.833], [1.354, 7.098, 20.015], [1.327, 2.116, 22.127], [3.023, 9.564, 17.883], [1.326, 8.807, 23.648], [8.326, 0.749, 23.602], [4.765, 8.332, 18.27], [10.049, 0.422, 19.541], [10.076, 9.952, 23.226], [3.079, 3.228, 21.841], [10.078, 3.228, 21.839], [8.325, 8.808, 23.645], [4.831, 3.558, 23.652], [6.541, 7.171, 18.432], [10.258, 6.991, 18.012], [4.845, 9.834, 19.674], [4.677, 7.093, 19.988], [4.824, 0.749, 23.597], [10.078, 8.478, 21.836], [3.078, 8.479, 21.835], [6.544, 5.539, 14.997], [8.327, 7.366, 22.12], [3.082, 5.688, 19.5], [10.112, 9.496, 17.998], [4.827, 7.366, 22.121], [3.079, 4.702, 23.228], [1.275, 1.856, 19.853], [1.328, 5.997, 23.596], [4.847, 4.542, 19.516], [6.549, 5.621, 19.62], [8.307, 9.854, 19.799], [8.09, 7.472, 16.511], [1.342, 8.368, 18.437], [4.68, 3.077, 15.994], [8.328, 3.559, 23.652], [6.659, 9.623, 17.859], [10.075, 5.949, 21.64], [5.159, 9.072, 12.678], [8.328, 2.115, 22.127], [4.79, 1.834, 19.908], [1.327, 3.556, 23.655], [3.07, 0.7, 21.641], [10.11, 4.252, 17.998], [3.078, 5.951, 21.641], [10.073, 0.7, 21.642], [3.113, 0.466, 19.492], [4.827, 8.806, 23.649], [6.575, 0.7, 21.641], [8.266, 3.197, 18.231], [5.195, 7.587, 16.34], [1.325, 0.748, 23.6], [6.579, 5.95, 21.638], [6.58, 3.229, 21.838], [3.076, 9.953, 23.226], [3.241, 7.428, 13.278], [6.751, 3.137, 14.255], [6.615, 6.386, 16.508], [10.137, 0.677, 12.32], [6.738, 4.679, 17.678], [1.346, 9.822, 19.829], [7.23, 9.529, 15.082], [3.09, 1.785, 17.921], [9.89, 1.666, 17.882], [9.958, 1.94, 16.029], [2.106, 1.222, 12.292], [6.57, 1.983, 18.0], [9.77, 5.814, 15.458], [1.113, 2.719, 16.059], [3.173, 1.232, 15.123], [2.98, 4.356, 17.831], [8.616, 3.152, 16.067], [3.571, 5.708, 15.401]]}, "run_times": ["melt and quench of 2 cells with the learned potential PET-MAD, 64 runs (162 atoms): 2,388 to 5,431 s each on 4 vCPUs (AMD EPYC, Intel Xeon).", "r²SCAN relaxation, 127 runs (162 atoms): 102 to 823 s each on 16 vCPUs (AMD EPYC, Intel Xeon).", "HSE06 single point, 4 runs (162 atoms): 502 to 1,070 s each on 16 vCPUs (AMD EPYC, Intel Xeon)."]}